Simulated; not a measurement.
{"formula": "LiAg5Cl8", "space_group": "I-4", "property": "plasma frequency and Fermi velocity", "method": {"name": "r²SCAN", "program": "The DFT code and BoltzTraP2 26.3.1", "known_error": "In our tests on 28 metals, its plasma frequencies missed the measured ones by 13% in the median and were mostly too high, most of all in the magnets Fe and FeSn, at 1.7 and 2.6 times the measured."}, "notes": ["BoltzTraP2 interpolated the bands from 270 irreducible k-points. The sums over the Fermi surface are at 300 K, without spin–orbit coupling. The plasma frequency is Drude's, unscreened. All electrons are taken to have one mean free path λ, which isn't calculated. Correlations that make electrons heavier are left out."], "caution": "The crystal's structure or ground state is in some doubt; see the notes after the results.", "structure": {"cell": {"a": 8.798, "c": 7.996}, "sites": [["Li", "2a", 0, 0, 0], ["Ag", "2c", 0, 0.5, 0.25], ["Ag", "8g", 0.2219, 0.25, 0.6298], ["Cl", "8g", 0.0393, 0.2274, 0.3633], ["Cl", "8g", 0.0365, 0.2581, 0.8979]], "relaxed_in": "r²SCAN", "starting_structure": "a calculated one from the Alexandria database"}, "values": {"plasma_frequency_eV": 1.76, "rms_fermi_velocity_1e5_m_per_s": 2.02, "resistivity_times_mean_free_path_1e-16_ohm_m2": 34.8, "lowest_plasma_frequency_eV": 1.13, "highest_plasma_frequency_eV": 2.0, "resistivity_times_mean_free_path_along_best_axis_1e-16_ohm_m2": 27.0, "resistivity_times_mean_free_path_along_worst_axis_1e-16_ohm_m2": 82.0}, "ground_state": {"method": "r²SCAN", "program": "dft", "energy_above_hull_meV_per_atom": 27, "magnetic_order": "none"}, "notes_on_the_results": {"notes": ["The plasma frequency is 2.00 eV in the ab plane and 1.13 along c, with a root mean square of 1.76. On their own k-mesh, these sums have 0.64 states per eV and atom at the Fermi level.", "The resistivity times λ is 27.0 × 10⁻¹⁶ Ω m² in the ab plane and 82.0 along c, with a harmonic mean of 34.8.", "The remaining notes are on the crystal's structure and ground state.", "The ground state's Fermi level lies about 0.4 eV below a gap of about 2.5 eV, with 2 holes between them for every 14 atoms.", "By the formula's charges, there are holes on its Ag or its anions, which r²SCAN may spread too far. So the real crystal may have moments or a gap, as most other salts with such holes do in our calculations."]}, "run_times": {"this_property": ["r²SCAN single point with band energies, 5 runs (14 atoms, 192 k-points): from 22 s (bands at 42 k-points) to 95 s (bands at 105 k-points) on 16 vCPUs, summing to 4.6 min.", "BoltzTraP2, band interpolation and Boltzmann transport, 3 runs (14 atoms, 5 bands): from 3 s (42 irreducible k-points) to 4 s (270 irreducible k-points) on 4 vCPUs (AMD EPYC), summing to 10 s.", "Together these used 74 vCPU-minutes."]}}